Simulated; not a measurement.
{"formula": "Ba9Sb3N2", "space_group": "P-3m1", "property": "a calculation that gave no result", "of": {"calculation": "magnetocrystalline anisotropy", "settings": {"functional": "r2SCAN", "self-consistent": false}}, "method": {"name": "magnetocrystalline anisotropy, for the crystal as relaxed in r²SCAN+rVV10", "program": "dft"}, "notes": ["The remaining notes are on the crystal's structure and ground state.", "r²SCAN+rVV10 can give a metal moments that are too large, or that the real one lacks, and can choose the wrong order."], "structure": {"cell": {"a": 7.699, "c": 9.483}, "sites": [["Ba", "3e", 0.5, 0, 0], ["Ba", "6i", 0.1711, 0.8289, 0.3254], ["Sb", "1a", 0, 0, 0], ["Sb", "2d", "1/3", "2/3", 0.6672], ["N", "2d", "1/3", "2/3", 0.1819]], "relaxed_in": "r²SCAN+rVV10", "starting_structure": "a calculated one from the Alexandria database"}, "ground_state": {"method": "r²SCAN+rVV10", "program": "dft", "energy_above_hull_meV_per_atom": 61, "magnetic_order": "ferromagnetic"}, "notes_on_the_results": {"notes": ["The anisotropy is not settled, since the spins' response to spin–orbit coupling could not be solved."]}, "run_times": {"this_calculation": ["r²SCAN single point with force-theorem magnetic anisotropy, stopped by an error (14 atoms, 100 k-points, spin-polarised): 97 s on 16 vCPUs (Intel Xeon)."]}}